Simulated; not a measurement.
{"formula": "Mn2NiIr9", "space_group": "P4/mmm", "property": "orbital make-up of the electronic states", "method": {"name": "r²SCAN, with Löwdin's projections of the states", "program": "our DFT code", "known_error": "In our tests on 61 crystals, our DFT code and VASP agreed within 0.05 eV on a centre and 1 point on a share nine times in ten, but another choice of orbitals often changes a share by 10 to 60% of itself, and typically moves a centre by 0.1 eV, or by 0.3 for an early metal's d and 0.7 for a metal's p."}, "notes": ["Our DFT code projects the states on free atoms' orbitals, made orthogonal by Löwdin's method, and our own script averages over energy, so counts and shares are approximate.", "A shell's centre is the mean energy of the middle 80% of its filled states, over all its element's atoms, and its marks are the means around their 10% and 90% points. Its count includes its share of the bonds, so a formally empty shell has one too.", "Energies are from the Fermi level, and states are counted down to −12 eV. A shell may have gaps between its marks, so its centre is a mean and needn't be a level. Weight in a distant band can pull a mark far out, and the centre too.", "Densities of states are of both spins, and are converged to about 5%, except beside narrow peaks and in dips. Those at the Fermi level are averaged over about 0.1 eV, so beside a steep edge they take in its tail.", "The rest of the states lies in shells that aren't named, such as most elements' outer s, or in no orbital, as between the atoms. Most metals' empty p shells aren't projected on, so their neighbours' counts and shares take in part of that weight.", "These states are calculated without spin–orbit coupling, which would split Ir 5d.", "The remaining notes are on the crystal's structure and ground state.", "r²SCAN can give a metal moments that are too large, or that the real one lacks, and can choose the wrong order."], "values": {"filled_shells": {"Mn 3d": {"electrons_per_atom": 5.6, "centre_eV": -3.03, "lower_mark_eV": -5.6, "upper_mark_eV": -1.0}, "Ni 3d": {"electrons_per_atom": 8.7, "centre_eV": -2.61, "lower_mark_eV": -4.9, "upper_mark_eV": -1.0}, "Ir 5d": {"electrons_per_atom": 7.9, "centre_eV": -3.66, "lower_mark_eV": -6.4, "upper_mark_eV": -0.8}}, "states_at_the_fermi_level_per_eV_per_atom": 0.9, "mean_states_per_eV_per_atom_in_ranges_from_the_fermi_level": {"−1.5 to 0 eV": 1.04, "−0.3 to 0 eV": 0.83, "0 to 0.3 eV": 1.07, "0 to 1.5 eV": 0.81}, "shares_at_the_fermi_level_percent": {"Ir 5d": 75, "Mn 3d": 11, "Ni 3d": 5, "the rest": 8}, "states_at_the_fermi_level_per_eV_per_atom_of_its_element": {"Mn 3d": 0.6, "Ni 3d": 0.59, "Ir 5d": 0.91}}, "structure": {"cell": {"a": 3.807, "c": 11.409}, "sites": [["Mn", "2g", 0, 0, 0.3301], ["Ni", "1a", 0, 0, 0], ["Ir", "1c", 0.5, 0.5, 0], ["Ir", "2e", 0, 0.5, 0.5], ["Ir", "2h", 0.5, 0.5, 0.3334], ["Ir", "4i", 0, 0.5, 0.1649]], "relaxed_in": "r²SCAN", "starting_structure": "a calculated one from the Alexandria database"}, "ground_state": {"method": "r²SCAN", "program": "our DFT code", "energy_above_hull_meV_per_atom": 47, "magnetic_order": "antiferromagnetic"}, "notes_on_the_results": {"notes": ["Within 1.5 eV of the Fermi level the density of states, per eV and atom and averaged over about 0.1 eV, is highest (1.27) at the lower end of that range. Within 1.5 eV of the Fermi level it is lowest (0.58) at +0.80 eV."]}, "run_times": {"this_property": ["Our DFT code, r²SCAN single point with density of states (24 atoms, 243 k-points, 867-point k-mesh for the density of states, spin-polarised): 1.7 min on 16 vCPUs (AMD EPYC)."]}}